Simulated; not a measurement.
{"property": "formation energy and charge levels of a defect in a 2D semiconductor or insulator", "host": "monolayer WSSe (Janus 2H)", "formula": "WSSe", "defect": "an adatom of S on the Se face", "symbol": "S_ad", "series": ["Adatoms on the Se face, in monolayer WSSe, with what is put in changing", "Monolayers with S as an adatom, with the host changing"], "method": "Plane-wave PAW DFT in our DFT code, on a free-standing monolayer that repeats only in its plane, with no symmetry and no vibrations. r²SCAN+rVV10 made 75 rough relaxations in a cell of 48 sites at one k-point, from different sites, remade bonds, random moves and net spins, and from the lowest neutral shapes among 120 relaxations in the learned potential PET-MAD and in another. r²SCAN+rVV10 relaxed the lowest few at each charge in the main cell of 108 sites at Γ, and HSE06, which has no dispersion here, relaxed the lowest few of those, and each charge's shape at the next. r²SCAN+rVV10 also tried HSE06's lowest. rev-vdW-DF2 relaxed only r²SCAN+rVV10's lowest, or failing that HSE06's. Each of these three functionals has its own lattice, which is held. Forces were brought under 0.025 eV/Å. The charges from −2 to +2 were tried. The screened hybrid is a single point on HSE06's structure. It is r²SCAN with a share of exact exchange that follows the sheet's calculated screening, from 7% at short range to 100% at long range. Spin–orbit coupling is only in the values that name it, which are single points with any moment along the normal. Each listed charge's lowest state in the main cell was tested by our DFT code's search for lower electronic states. A charged cell is corrected to a lone defect by our own form of the dielectric-slab correction (after Komsa and others, Phys. Rev. X 4, 031044), with r²SCAN+rVV10's static polarisabilities and the far atoms' potentials. The large cell has 243 sites.", "lab_check_and_known_error": "This kind missed its lab check for levels, sites and ionisation energies, and passed it for the type of doping. The levels were measured by tunnelling in Mo and W dichalcogenides on substrates, while these sheets are free, and are themselves uncertain by 0.1 to 0.35 eV. With spin–orbit shifts added, HSE06's one-electron levels missed 21 measured depths by 0.30 eV on average (14% of the gap, against a mark of 10%), mostly by being shallower, and ordered 87% of clearly different pairs rightly. Its charge transition levels missed 12 by 0.29 eV (15%), the screened hybrid's by 0.27 (14%), and both ordered only 55% rightly. HSE06 had the measured type of doping in 24 of 26 cases, and the site, shape or spin in 10 of 14, some of them measured on thicker crystals, and two hosts' ionisation energies missed by 3% on average. Before doubtful measurements were set aside those were 25 of 29, 10 of 15 and, for three hosts, 6%. No formation energy was checked against a measurement. In r²SCAN+rVV10, and mostly in Mo and W dichalcogenides, a cell about twice as large moved formation energies and levels by 0.02 eV on average (under 1% of the mean energy or gap), though a shallow carrier's can move by 0.2. In that functional VASP repeated 49 formation energies to 0.02 eV on average (0.7% of their mean size), and 99 levels to under 0.01 eV (0.3% of the gap). In 59 cases from across this kind, a search with three times the starts found an HSE06 state that was over 0.1 eV lower (4% of a typical gap) at 10 of 195 charges, by up to 0.85 eV, though at none in a Mo or W dichalcogenide.", "definitions": "A defect counts as named while its guests stay near their sites and no other atom leaves its own by most of a bond. Other defects of the same atoms, such as swaps, weren't searched in full. Charge transition levels are thermodynamic, between the lowest shapes and spins found at each charge, and include the weakly screened energy of charging a sheet in vacuum. Of the band gaps, only the screened hybrid's and G₀W₀'s have that energy too, so a level just beyond another method's edge (a negative depth) can be inside a free sheet's gap. The screened hybrid's depths can be a few tenths of an eV too large, as its gap is mostly wider than G₀W₀'s and lacks spin–orbit coupling. A substrate or a dielectric would narrow the gap, and make donors and acceptors shallower. A carrier spreads over the cell if its mean weight on the outer half of the atoms is over 60% of that on all. A charge that is only such a carrier isn't counted, and a method that doesn't hold a charge has no value for its levels. A defect that is positive at mid-gap acts as a donor, and one that is negative as an acceptor, while a neutral one may still be a deep trap. There two charges are given where a level lies within 0.1 eV, and a neutral defect's spread carrier counts as given up. The screening length is 2π times the in-plane polarisability. One-electron levels are Kohn–Sham eigenvalues above that method's valence band, aligned by the far atoms with no charge correction. They're among the ten bands on either side of the last filled one, less those that spread over the cell. Without spin or spin–orbit coupling each holds two electrons. HSE06's solid reservoirs have r²SCAN+rVV10's cells, which are scaled to its own minimum unless they hold layers, chains or molecules. In a limit that is rich in one of the host's elements, the monolayer sets the other's, and no further compound is considered. A method in which the monolayer is unstable against its elements has no such limits. Heights count from the bent sheet, and nearest atoms are in Å from the defect's middle, with z along the normal. Moments are Hirshfeld's. A small v is a vacancy.", "notes": ["In HSE06 and r²SCAN+rVV10 neutral S_ad is metastable, since the same atoms are lower as another defect, which is described at the end. No barrier between them was calculated, and no other neutral value is of that form.", "S_ad(-1) is counted, in r²SCAN+rVV10 and the runs that start from it, with another shape. There: One S lies 2.23 Å beyond the sheet's outer plane of atoms, in line with a site of Se along the normal, with 1 Se at 2.20 Å.", "At the charge +2, r²SCAN+rVV10 didn't hold a further hole at the defect.", "At the charge +1, r²SCAN+rVV10 didn't hold a further hole at the defect.", "In HSE06 the level to the charge -2 lies well inside the conduction band, and isn't listed.", "In the screened hybrid the charge -1 is stable over less than 0.15 eV, which is within the method's error."], "host_values": {"vacuum": "Energies count from the mean of the two faces' vacuum levels. In HSE06 that of the S face, at positive z, lies 0.74 eV above the Se face's.", "lattice_constants_Å": {"HSE06": [3.222], "r²SCAN+rVV10": [3.234], "rev-vdW-DF2": [3.238]}, "bonds_in_HSE06_Å": {"W–S": [2.41], "W–Se": [2.52]}, "band_gap_eV": {"HSE06": 2.24, "screened hybrid": 2.76, "r²SCAN+rVV10": 1.85, "rev-vdW-DF2": 1.74, "r²SCAN+rVV10 with spin–orbit coupling": 1.58, "G₀W₀ from r²SCAN, on HSE06's structure": 2.54}, "valence_band_from_the_vacuum_eV": {"HSE06": -5.82, "screened hybrid": -6.12, "r²SCAN+rVV10": -5.67, "rev-vdW-DF2": -5.64, "r²SCAN+rVV10 with spin–orbit coupling": -5.43}, "static_screening_length_in_r²SCAN+rVV10_Å": 41.2, "formation_energy_eV_per_formula_unit": {"HSE06": -2.31, "r²SCAN+rVV10": -2.05, "rev-vdW-DF2": -1.95}}, "formation_energy_when_neutral_eV": {"caution": "Some of these results are doubtful; see the notes after them.", "from α-S": {"HSE06": 1.52, "r²SCAN+rVV10": 1.47, "rev-vdW-DF2": 1.44, "r²SCAN+rVV10 in the large cell": 1.46}, "notes_on_the_results": {"caution": ["At the charge 0 the same atoms were 0.5 eV lower as another defect, in HSE06, which isn't counted."]}}, "energy_released_as_the_free_neutral_atom_joins_the_sheet_eV": {"HSE06": 1.31, "r²SCAN+rVV10": 1.6, "rev-vdW-DF2": 1.71, "r²SCAN+rVV10 in the large cell": 1.61}, "charge_with_the_Fermi_level_at_mid_gap": {"HSE06": "0", "screened hybrid": "0", "r²SCAN+rVV10": "0", "rev-vdW-DF2": "0"}, "charges_stable_within_the_gap": {"HSE06": [0], "screened hybrid": [0, -1]}, "charge_transition_levels": [{"transition": "(0/-1)", "caution": "Some of these results are doubtful; see the notes after them.", "from_the_vacuum_eV": {"HSE06": -3.38, "screened hybrid": -3.46, "r²SCAN+rVV10": -3.53, "rev-vdW-DF2": -3.72, "r²SCAN+rVV10 with spin–orbit coupling": -3.54, "r²SCAN+rVV10 in the large cell": -3.55}, "above_the_valence_band_eV": {"HSE06": 2.44, "screened hybrid": 2.66, "r²SCAN+rVV10": 2.13, "rev-vdW-DF2": 1.92, "r²SCAN+rVV10 with spin–orbit coupling": 1.88, "r²SCAN+rVV10 in the large cell": 2.11}, "below_the_conduction_band_eV": {"HSE06": -0.2, "screened hybrid": 0.11, "r²SCAN+rVV10": -0.28, "rev-vdW-DF2": -0.18, "r²SCAN+rVV10 with spin–orbit coupling": -0.3, "r²SCAN+rVV10 in the large cell": -0.26}, "notes_on_the_results": {"caution": ["At the charge -1, r²SCAN+rVV10 has another shape or spin than HSE06, and rev-vdW-DF2 starts from that. At the charge 0 the same atoms were 0.5 eV lower as another defect, in HSE06, which isn't counted."]}}], "agreement_of_the_methods": "HSE06, r²SCAN+rVV10 and rev-vdW-DF2 agree on the sign of the formation energy from the elements, and span 0.08 eV, or 5% of the largest. HSE06, screened hybrid, r²SCAN+rVV10 and rev-vdW-DF2 agree on its charge at mid-gap. From the vacuum, the 4 functionals' (0/-1) levels span 0.34 eV, or 15% of HSE06's gap.", "states": [{"charge": 0, "method": "HSE06", "net_spin_μB": 0, "structure": "One S lies 1.99 Å beyond the sheet's outer plane of atoms, in line with a site of Se along the normal, with 1 Se at 2.09 Å.", "Bader_charges_e": ["S -0.40"], "one_electron_levels_in_the_gap_eV": {"HSE06": [], "r²SCAN+rVV10 with spin–orbit coupling": []}, "nearest_atoms": ["S 0.00 0.00 -3.59", "Se 0.00 0.00 -1.51", "Se -3.23 0.00 -1.61", "Se -1.61 2.79 -1.61", "Se -1.61 -2.80 -1.61", "Se 1.62 2.79 -1.61", "Se 1.61 -2.80 -1.61", "Se 3.23 0.00 -1.61"]}, {"charge": -1, "method": "HSE06", "net_spin_μB": 1, "structure": "One S lies 2.19 Å beyond the sheet's outer plane of atoms, leaning from its nearest atom, with 1 Se at 2.26 Å.", "largest_moments_μB": ["S 0.40", "W 0.26", "Se 0.10"], "Bader_charges_e": ["S -0.61"], "one_electron_levels_in_the_gap_eV": {"HSE06": ["0.11: up, filled, 46% on W, 41% on S, 13% on Se", "0.24: up, filled, 52% on S, 35% on W, 13% on Se", "1.32: up, filled, 40% on S, 36% on W, 24% on Se", "0.21: down, filled, 68% on S, 21% on W, 11% on Se", "0.43: down, filled, 61% on S, 26% on W, 13% on Se"], "r²SCAN+rVV10 with spin–orbit coupling": ["0.14: filled", "1.30: filled"]}, "charge_correction_eV": 0.92, "nearest_atoms": ["S 0.00 0.00 -3.81", "Se -0.70 0.40 -1.71", "Se 2.48 0.43 -1.63", "Se 0.86 -2.37 -1.63", "Se 0.86 3.21 -1.62", "Se -2.36 -2.36 -1.62"], "next_states_found": [{"higher_by_eV": {"HSE06": 0.01}, "net_spin_μB": 1, "structure": "One S lies 2.24 Å beyond the sheet's outer plane of atoms, in line with a site of Se along the normal, with 1 Se at 2.20 Å."}]}], "lowest_neutral_shapes_of_the_search": [{"method": "r²SCAN+rVV10, roughly, in the small cell", "above_the_lowest_eV": 0.0, "net_spin_μB": 0, "structure": "One S lies 2.00 Å beyond the sheet's outer plane of atoms, in line with a site of Se along the normal, with 1 Se at 2.09 Å."}, {"method": "r²SCAN+rVV10, roughly, in the small cell", "above_the_lowest_eV": 2.42, "net_spin_μB": 0, "structure": "One S lies 1.01 Å beyond the sheet's outer plane of atoms, with 2 Se at 2.11 and 2.69 Å and 1 W at 2.66 Å. Of the host's atoms, these have drawn apart: Se–W from 2.52 to 3.38 Å."}], "the_same_neutral_atoms_as_another_defect": {"lower_by_eV": {"HSE06": 0.51, "r²SCAN+rVV10": 0.51}, "method": "HSE06", "net_spin_μB": 0, "structure": "One Se lies 2.15 Å beyond the sheet's outer plane of atoms, in line with a site of Se along the normal, with 1 Se at 2.24 Å. One S lies 0.17 Å inwards from a site of Se, with 3 W at 2.39 Å."}, "run_times": ["r²SCAN+rVV10 single point in our DFT code (48 atoms): 16 s on 4 vCPUs (AMD EPYC).", "r²SCAN+rVV10 rough relaxations of the search, up to eight in turn, in our DFT code, 14 runs (49 atoms): 55 to 5,068 s each on 4 vCPUs (AMD EPYC, Intel Xeon).", "relaxations with a learned potential, and not DFT (49 atoms): 6 s on one shared H100.", "relaxations with the learned potential PET-MAD, and not DFT (49 atoms): 139 s on 16 vCPUs (AMD EPYC).", "r²SCAN+rVV10 single point in our DFT code, 5 runs (108 to 109 atoms): 33 to 229 s each on 16 vCPUs (AMD EPYC, Intel Xeon).", "r²SCAN+rVV10 relaxation in our DFT code, 8 runs (109 atoms): 39 to 163 s each on 16 vCPUs (AMD EPYC, Intel Xeon).", "HSE06 single point in our DFT code (108 atoms): 14 s on one H200.", "HSE06 relaxation in our DFT code, 8 runs (109 atoms): 176 to 664 s each on 16 vCPUs (AMD EPYC, Intel Xeon).", "r²SCAN+rVV10 search for a lower electronic state in our DFT code, 5 runs (109 atoms): 234 to 518 s each on 16 vCPUs (AMD EPYC, Intel Xeon).", "HSE06 search for a lower electronic state in our DFT code (109 atoms): 1,121 s on 16 vCPUs (AMD EPYC).", "HSE06 relaxation in our DFT code, 2 runs (109 atoms): 12 to 23 s each on one H200.", "HSE06 search for a lower electronic state in our DFT code, 2 runs (109 atoms): 30 to 39 s each on one H200.", "screened hybrid single point in our DFT code (108 atoms): 34 s on one H200.", "screened hybrid single point with a search for a lower electronic state in our DFT code (109 atoms): 34 s on one H200.", "rev-vdW-DF2 single point in our DFT code (108 atoms): 26 s on 16 vCPUs (AMD EPYC).", "rev-vdW-DF2 relaxation with a search for a lower electronic state in our DFT code, 3 runs (109 atoms): 92 to 359 s each on 16 vCPUs (AMD EPYC, Intel Xeon).", "r²SCAN+rVV10 spin–orbit single point in our DFT code (108 atoms): 15 s on one H200.", "r²SCAN+rVV10 spin–orbit single point with a search for a lower electronic state in our DFT code, 2 runs (109 atoms): 16 to 27 s each on one H200.", "r²SCAN+rVV10 single point in our DFT code (243 atoms): 15 s on one H200.", "r²SCAN+rVV10 relaxation in our DFT code, 2 runs (244 atoms): 12 to 30 s each on one H200.", "HSE06 search for a lower electronic state in our DFT code, 2 runs (109 atoms): 1,046 to 1,476 s each on 32 vCPUs (Intel Xeon).", "screened hybrid single point with a search for a lower electronic state in our DFT code, 2 runs (109 atoms): 926 to 2,284 s each on 32 vCPUs (AMD EPYC, Intel Xeon).", "r²SCAN+rVV10 spin–orbit single point with a search for a lower electronic state in our DFT code (109 atoms): 293 s on 32 vCPUs (Intel Xeon).", "r²SCAN+rVV10 relaxation in our DFT code (244 atoms): 177 s on 32 vCPUs (AMD EPYC)."]}